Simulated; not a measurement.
{"formula": "Sr2CuAu3Zn4", "space_group": "P-4m2", "property": "optical response and colour of a metal", "method": {"name": "r²SCAN", "program": "dft", "known_error": "In our tests on 21 metals, its reflectance near 633 nm missed the measured one by 4 percentage points in the median, but by 19 to 28 in copper, TiN and AuAl₂, and in an earlier test by 38 in VN."}, "notes": ["The spectrum is that of independent particles, without local fields or spin–orbit coupling. The free electrons' damping isn't calculated, but taken as 0.1 eV. The transitions between bands are smeared by 0.1 eV, and their lifetimes, which would smooth peaks and dips, are left out.", "A reflectance is a flat surface's at normal incidence, and the colour is that of its mirror reflection in daylight. They and ε are means over polarisations. The film is free-standing and has that mean ε, and the sunlight is AM1.5G. The sphere is far smaller than the wavelength, and a value for a range is a mean over photon energy.", "r²SCAN puts the filled d bands of Au too high, so any transitions from them begin too low, in a true metal by some tenths of an eV.", "The lowest plasmon is taken as the first energy at which ε₁ rises through zero with an ε₂ under 2, or under 5 if that zero is sharp. The strongest peak of energy loss can lie far higher. Over 8 eV ε₁ often grazes zero, so the plasmon can be many eV wide, and another zero could have counted. Its energy hasn't been tested against measurement."], "structure": {"cell": {"a": 4.512, "c": 10.148}, "sites": [["Sr", "2g", 0, 0.5, 0.243], ["Cu", "1a", 0, 0, 0], ["Au", "1b", 0.5, 0.5, 0], ["Au", "2g", 0, 0.5, 0.632], ["Zn", "1c", 0.5, 0.5, 0.5], ["Zn", "1d", 0, 0, 0.5], ["Zn", "2g", 0, 0.5, 0.8853]], "relaxed_in": "r²SCAN", "starting_structure": "a calculated one from the Alexandria database"}, "values": {"unscreened_plasma_energy_of_free_electrons_eV": 5.41, "least_unscreened_plasma_energy_over_polarisations_eV": 4.3, "polarisation_of_plasmon_and_onset": "across c", "lowest_plasmon_eV": 8.78, "interband_onset_eV": null, "reflectance_percent": {"450 nm": 71, "550 nm": 71, "633 nm": 72, "650 nm": 73}, "permittivity_at_633_nm": {"ε1": -15, "ε2": 14}, "interband_ε2": {"0.5 eV": 55, "0.75 eV": 44, "1 eV": 33, "1.25 eV": 28, "1.5 eV": 25, "2 eV": 14, "3 eV": 4.6, "5 eV": 4.7}, "plasmonic_quality_−ε1/ε2_at_633_nm": 1.0, "colour_CIELAB": {"L*": 87, "a*": 0, "b*": 1, "C*": 1}, "sunlight_absorbed_by_an_opaque_piece_percent": 27, "daylight_through_a_10_nm_film_percent": 29, "width_of_hyperbolic_range_eV": 0.0, "absorption_of_a_small_sphere_in_water_um2_per_um3": {"400 to 700 nm": 21, "700 to 1350 nm": 4.0}, "mean_interband_ε2_from_800_to_2500_nm": 36}, "ground_state": {"method": "r²SCAN", "program": "dft", "energy_above_hull_meV_per_atom": 35, "magnetic_order": "none"}, "notes_on_the_results": {"notes": ["The free electrons' plasma energy is 5.41 eV (5.9 across c and 4.3 along c). The plasmon is given for light polarised across c, where the crystal conducts best. That polarisation's ε₁ first rises through zero at 4.41 eV, but with an ε₂ of 2.7 that is too damped to count as a plasmon. With such a loss a zero counts only if its width is under a fifth of its energy, and this one's width is 1.10 eV. The lowest zero that is sharp, or has little loss, is the plasmon at 8.78 eV.", "Up to 8 eV, the mean ε₂ of the transitions between bands has a local peak of 4.8 at 5.2 eV. For light polarised across c, the ε₂ of the transitions between bands is already over 1 at 0.3 eV, the lowest energy that is looked at, so no onset is given. A clear window, in which it stays under 1 just above the plasmon, is looked for only where the plasmon lies under 5 eV.", "At 633 nm, depending on the polarisation, it reflects 71% across c and 74% along c, a contrast of 3 points.", "Between 0.5 and 5 eV, a small sphere of it in water absorbs with its most prominent peak at 3.76 eV, where its cross-section for each volume is 125 μm² per μm³ and ε is −3.0 + 3.1i for the polarisation that absorbs most. The sphere's plasmon needs ε₁ near −3.5 and a small ε₂.", "From 4.86 eV to 5.19 eV, ε₁ is negative for one polarisation and positive for another, and that is the widest of several such stretches. But to count as hyperbolic it has to be larger in size than ε₂ in both, and no such range is 0.05 eV wide. Within that stretch it comes nearest at 5.04 eV, where ε is 0.38 + 4.6i across c and −0.41 + 5.0i along c."]}, "run_times": {"this_property": ["r²SCAN single point with independent-particle optics (10 atoms, 294 k-points, 147-point k-mesh for the optics, 146 bands, k·p interpolation between the k-points): 1.7 min on 4 vCPUs (AMD EPYC)."]}}